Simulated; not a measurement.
{"formula": "Cd3BeTe4", "space_group": "P-43m", "property": "band gap under pressure", "method": {"name": "r²SCAN+rVV10, from cells of slightly less and more volume with the shape and atoms relaxed, at 0 K", "program": "dft", "known_error": "In our tests of r²SCAN on nine mostly stiff crystals without moments, the gap's dE/d ln V was on average 1.0 eV from the measured one and its dE/dP 7 meV per GPa, though a soft crystal's error per GPa can be many times that."}, "notes": ["The slopes leave out spin–orbit coupling, which can change them.", "The remaining notes are on the crystal's structure and ground state.", "The gap in r²SCAN+rVV10 is typically 20 to 30% too narrow, by our tests.", "With spin–orbit coupling a gap in r²SCAN+rVV10 is usually too narrow, so it needn't be nearer the real one than the gap without."], "values": {"gap_slope_with_pressure_meV_per_GPa": 86.7, "gap_slope_with_log_volume_eV": -4.03, "least_direct_gap_slope_with_log_volume_eV": -4.03, "hydrostatic_bulk_modulus_GPa": 46.5}, "structure": {"cell": {"a": 6.294}, "sites": [["Cd", "3c", 0, 0.5, 0.5], ["Be", "1a", 0, 0, 0], ["Te", "4e", 0.2278, 0.2278, 0.2278]], "relaxed_in": "r²SCAN+rVV10", "starting_structure": "a calculated one, made by putting other elements into a structure from the Materials Project or the Crystallography Open Database and relaxing it with the learned potential PET-OMat"}, "ground_state": {"method": "r²SCAN+rVV10", "program": "dft", "energy_above_hull_meV_per_atom": 30, "band_gap_eV": 1.71, "band_gap_with_spin_orbit_eV": 1.45, "magnetic_order": "none"}, "notes_on_the_results": {"notes": ["With 2% less and more volume (steps of 0.02 in ln V), and the shape and atoms relaxed, the pressure changes by +0.97 and −0.89 GPa, which is a bulk modulus of 46.5 GPa.", "The r²SCAN+rVV10 gap changes by +81 meV when squeezed and by −80 meV when stretched, so dE/d ln V is −4.03 eV and dE/dP is 86.7 meV per GPa.", "The gap stays direct, so the least direct gap has nearly the same slope."]}, "run_times": {"this_property": ["r²SCAN+rVV10 relaxation in a fixed cell, 3 runs (8 atoms, 256 k-points): from 8 s (2 steps) to 11 s (3 steps) on 16 vCPUs (AMD EPYC), summing to 28 s.", "r²SCAN+rVV10 single point with band energies, 3 runs (8 atoms, 54 k-points, bands at 26 k-points): 13 to 15 s each on 4 vCPUs (AMD EPYC), summing to 41 s.", "Together these used 10 vCPU-minutes."]}}